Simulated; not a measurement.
{"formula": "Be", "space_group": "P6_3/mmc", "property": "the phonon spectrum, its stability, and the vibrational entropy and zero-point energy", "method": {"name": "harmonic phonons, starting from the crystal as relaxed in r²SCAN", "program": "dft", "settings": {"functional": "PBEsol"}, "run_in": "PBEsol", "as_run": ["The crystal was first relaxed again in that method, from 7.90 to 7.83 Å³ per atom."], "by_quantity": ["standard entropy: PBEsol, harmonic, at 298 K, on the crystal relaxed again in that", "heat capacity: PBEsol, harmonic, at constant volume, at 298 K, on the crystal relaxed again in that", "highest phonon at Γ without LO–TO splitting: PBEsol, harmonic, on the crystal relaxed again in that"], "in_general": "Force constants come from frozen waves, after relaxing the crystal again if the functional is another, and the LO–TO splitting from Born charges. Anharmonicity is left out, so a structure that heat keeps stable can have imaginary modes. Soft modes depend strongly on the cell, and therefore on the functional. Nine in ten simple crystals' entropies lie within 6% of measured ones (76 tests; CRC Handbook; Robie and Hemingway, 1995). The DFT code gives the forces and Born charges. Our own scripts find the force constants and frequencies at the calculated wavevectors. phonopy interpolates between them, and the scripts sum over its modes."}, "notes": ["Dispersion: every mode's frequency in cm⁻¹ along three lines from Γ, in the reciprocal axes of the conventional cell, up to the wave that doubles the primitive cell. A point with * is interpolated."], "values": {"has_no_imaginary_phonon_by_PBEsol": true, "lowest_optical_phonon_at_Γ_(negative_if_imaginary)_by_PBEsol_in_cm⁻¹": 469, "highest_phonon_at_Γ_without_the_LO_shift_by_PBEsol_in_cm⁻¹": 698, "lowest_phonon_among_the_waves_that_double_the_cell_(negative_if_imaginary)_by_PBEsol_in_cm⁻¹": 362, "most_imaginary_phonon_(negative_or_0_if_there_is_none)_by_PBEsol_in_cm⁻¹": 0, "top_of_the_phonon_spectrum_by_PBEsol_in_cm⁻¹": 698, "mean_phonon_frequency_by_PBEsol_in_cm⁻¹": 509, "ratio_of_the_lowest_phonon_gap's_upper_edge_to_its_lower_(1_if_there_is_no_gap)_by_PBEsol": 1, "zero-point_energy_by_PBEsol_in_meV_per_atom": 94.6, "vibrational_entropy_at_298_K_by_PBEsol_in_J/(K·mol_of_atoms)": 8.9, "harmonic_heat_capacity_at_298_K_by_PBEsol_in_J/(K·mol_of_atoms)": 15.4}, "structure": {"cell": {"a": 2.261, "c": 3.571}, "sites": [["Be", "2c", "1/3", "2/3", 0.25]], "relaxed_in": "r²SCAN", "starting_structure": "a measured one from the Crystallography Open Database"}, "notes_on_the_results": {"notes": ["Harmonic phonons with PBEsol, by frozen waves at 50 distinct wavevectors, interpolated by phonopy from a superlattice that is at least 18 Å across. The crystal was first relaxed again in that method, from 7.90 to 7.83 Å³ per atom. The electrons are smeared by 0.15 eV, which weakens any anomaly that comes from the Fermi surface.", "Structure in PBEsol: {\"group\": \"P6_3/mmc\", \"cell\": {\"a\": 2.254, \"c\": 3.56}, \"sites\": [[\"Be\", \"2c\", \"1/3\", \"2/3\", 0.25]]} Neighbours: Be has 12 Be (6 at 2.21 and 6 at 2.25 Å) [anticuboctahedron].", "Stability: no mode is imaginary at the wavevectors that were calculated, and the interpolation finds none between them, though it can miss a weak instability to a uniform strain.", "At Γ the optical modes are at 469 (×2) and 698 cm⁻¹. No mode elsewhere is higher.", "On the zone's boundary, where a wave doubles the cell, the lowest mode at each point is 362 cm⁻¹ at A, 412 cm⁻¹ at M and 499 cm⁻¹ at L. The softest moves the atoms mostly perpendicular to c.", "The spectrum has no gap wider than 6 cm⁻¹.", "The mean frequency is 509 cm⁻¹. At 298 K the root-mean-square displacement along one axis, averaged over all directions, is 0.073 Å.", "The zero-point energy is 94.6 meV per atom, and the vibrational free energy, with it, is 86 meV per atom at 298 K, 36 at 600 K and −82 at 1000 K. At 298 K the entropy is 8.9 and the heat capacity at constant volume 15.4 J/(K·mol of atoms), which is 62% of 3R. These leave out anharmonicity, thermal expansion and the electrons' part.", "Along (ζ, 0, 0), ζ = 0: 0 (×3), 469 (×2), 698; ζ = 1/8: 174, 179, 254, 484, 501, 691; ζ = 1/4: 302, 303, 447, 521, 546, 662; ζ = 3/8: 377, 387, 563, 571, 590, 616; ζ = 1/2: 412, 427, 584, 584, 610, 621.", "Along (ζ, ζ, 0), ζ = 0: as above; ζ = 1/6*: 318, 327, 466, 559, 575, 645; ζ = 1/4: 425, 437, 502, 580, 602, 645; ζ = 1/3*: 506 (×2), 507 (×2), 552, 646; ζ = 1/2: 412, 427, 584, 584, 610, 621.", "Along (0, 0, ζ), ζ = 0: as above; ζ = 1/8: 108 (×2), 157, 465 (×2), 684; ζ = 1/4: 207 (×2), 293, 448 (×2), 646; ζ = 3/8: 293 (×2), 409, 413 (×2), 586; ζ = 1/2: 362 (×4), 506 (×2)."]}, "run_times": {"this_calculation": ["PBEsol single point, 2 runs (2 atoms): 1 s (700 k-points) and 2 s (24,576 k-points) on 4 vCPUs (AMD EPYC).", "PBEsol single point, 86 runs: from 6 s (2 atoms, 24,576 k-points) to 37 s (16 atoms, 3,072 k-points) on 16 vCPUs, summing to 24 min.", "PBEsol relaxation, 2 runs (2 atoms, 4 steps): 5 s (6,776 k-points) and 10 s (15,979 k-points) on 4 vCPUs (Intel Xeon).", "phonopy, phonon spectrum and thermal properties from given force constants (2 atoms): 2 s on 4 vCPUs (Intel Xeon).", "phonopy, phonon dispersion from given force constants (2 atoms): 2 s on 4 vCPUs (Intel Xeon).", "Together these used 6.5 vCPU-hours."]}}